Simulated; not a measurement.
{"material": "amorphous B₆₃Sr₃₇ oxide", "nominal_atomic_percent": {"B": 27.21, "O": 56.8, "Sr": 15.98}, "how_its_cells_were_made": "The learned potential PET-MAD-S 1.6 cooled 6 melts of about 100 atoms (starting temperature 2800 to 3200 K) at 78 to 89 K/ps, with its pressure corrected to DFT's, to 45% of their starting temperature, and then to 300 K in a few ps. VASP, in r²SCAN+rVV10 without spin, then relaxed each glass's atoms and volume at 0 K. Springs kept the hot anions from pairing. So fast a quench leaves more disorder than a real glass has, and the composition may really crystallise or unmix.", "caution": "Some of these results are doubtful; see the notes after them.", "cell": "Number 1 of 6. One cell's values scatter about the glass's.", "atoms_in_the_cell": {"B": 28, "O": 58, "Sr": 16}, "structure": {"method": "A learned potential's quench, last relaxed in r²SCAN+rVV10 by our DFT code.", "cubic_cell_side_angstrom": 11.07, "positions_angstrom": {"B": [[4.86, 8.61, 0.59], [1.15, 10.35, 9.97], [4.58, 3.17, 1.82], [1.81, 10.42, 5.58], [4.5, 2.46, 4.15], [3.38, 10.81, 9.54], [7.98, 5.84, 3.55], [9.86, 4.56, 3.08], [1.15, 8.47, 0.04], [0.11, 3.59, 9.31], [1.48, 5.22, 7.74], [7.39, 9.74, 3.95], [10.83, 9.1, 6.06], [7.01, 2.2, 7.92], [10.99, 4.09, 6.37], [5.24, 6.44, 6.62], [0.49, 0.2, 3.74], [4.34, 4.38, 5.62], [9.31, 0.94, 2.72], [3.72, 4.51, 8.44], [10.37, 9.39, 8.66], [3.44, 6.55, 4.96], [0.06, 4.7, 1.77], [5.48, 9.55, 9.31], [7.61, 10.66, 9.0], [7.88, 6.35, 1.24], [10.87, 6.5, 6.5], [8.64, 4.03, 9.05]], "O": [[3.75, 0.53, 10.5], [6.22, 7.01, 7.3], [1.14, 0.43, 5.0], [4.21, 9.9, 8.86], [10.86, 10.27, 9.72], [0.27, 8.01, 0.94], [4.07, 4.17, 1.07], [6.81, 5.55, 1.13], [8.77, 4.69, 3.88], [4.86, 9.6, 1.48], [0.76, 5.0, 0.73], [10.38, 7.61, 5.91], [2.89, 7.23, 3.98], [2.83, 5.55, 8.05], [4.69, 4.94, 9.3], [4.39, 1.15, 3.98], [4.96, 1.97, 1.35], [2.04, 10.79, 9.03], [4.34, 7.37, 0.65], [5.66, 8.83, 10.43], [1.6, 9.86, 0.1], [1.18, 9.16, 5.54], [4.4, 3.01, 5.46], [9.86, 9.81, 5.42], [10.25, 5.29, 6.21], [6.53, 9.83, 8.47], [0.84, 6.52, 7.36], [10.41, 2.91, 6.31], [10.01, 3.82, 1.93], [9.35, 0.57, 1.41], [6.93, 10.03, 5.1], [1.0, 10.37, 2.91], [7.71, 9.4, 2.78], [0.53, 2.34, 9.23], [6.02, 1.44, 8.39], [2.9, 10.63, 6.32], [3.49, 5.15, 4.89], [10.5, 1.06, 3.52], [8.33, 5.23, 8.6], [9.83, 3.83, 9.78], [7.67, 10.86, 10.34], [8.4, 7.04, 0.19], [7.27, 2.37, 6.61], [5.24, 5.02, 6.45], [4.74, 3.44, 3.2], [3.44, 3.22, 8.21], [8.51, 6.57, 2.5], [1.26, 4.26, 6.68], [8.53, 11.03, 8.08], [8.16, 1.13, 3.4], [4.18, 7.14, 6.02], [1.55, 7.79, 10.0], [6.91, 6.11, 4.28], [0.79, 4.75, 8.98], [7.84, 2.89, 8.94], [9.45, 8.48, 9.01], [0.0, 9.46, 7.5], [11.05, 5.31, 3.1]], "Sr": [[2.48, 8.4, 7.63], [6.69, 0.36, 1.58], [5.24, 0.49, 6.25], [6.46, 6.44, 9.84], [3.15, 0.12, 1.87], [0.64, 7.92, 3.39], [2.79, 5.74, 10.78], [9.1, 0.99, 5.69], [1.74, 1.86, 7.18], [9.55, 1.37, 10.21], [9.19, 9.28, 0.66], [7.75, 4.68, 6.2], [4.95, 5.99, 2.61], [10.38, 6.41, 10.06], [8.08, 8.64, 6.84], [4.9, 2.63, 10.1]]}}, "density": {"method": "The volume that VASP's r²SCAN+rVV10 gave after the learned potential's quench.", "known_error": "It was 4% from the measured density (root mean square) in 45 oxide glasses and dense films.", "g_per_cm3": 3.22}, "thermal_conductivity": {"method": "Calculated by the harmonic theory of Allen and Feldman, in r²SCAN+rVV10 without spin, by our plane-wave PAW DFT code. That relaxed the cell's atoms again at its volume, to 0.003 eV/Å, and found its force constants by perturbation theory, at 500 eV and Γ. They were interpolated to 4×4×4 wavevectors, with the long-ranged forces of the Born charges. A mode's diffusivity sums its couplings to the others by the heat flux, and we gave that sum's delta function a Gaussian's standard deviation of 1.4 meV, which is four spacings of the lower half of the modes. The modes have Bose–Einstein statistics, and the structure is frozen at every temperature. Anharmonicity, the long free paths of sound waves, any electrons' heat and a film's interfaces are left out.", "known_error": "It usually reads low, and it failed its check on films. For about 55 bulk oxide glasses at room temperature, it gave a median 0.8 of the measured value, and 0.65 to 1.1 for eight in ten. About a quarter of those were measured as diffusivities, which we multiplied by our own heat capacities. For 19 oxide and nitride films the median was 0.8 too, but that range was 0.5 to 1.6, and it predicted the changes between one laboratory's films no better than assuming none. In–Zn and In–Ga–Zn oxides read 0.45 to 0.75, and no oxide of Hf or Zr could be checked. Other temperatures are nearly unchecked, and the cold values can be much lower still, as Si₃N₄'s was at 100 K.", "at_300_k_w_per_m_k": 0.466, "along_x_y_and_z_at_300_k_w_per_m_k": [0.478, 0.449, 0.471], "by_temperature_w_per_m_k": {"100 K": 0.328, "150 K": 0.391, "200 K": 0.426, "250 K": 0.449, "300 K": 0.466, "400 K": 0.491, "500 K": 0.51, "600 K": 0.523}}, "dielectric_response": {"method": "Perturbation theory in r²SCAN+rVV10 by our DFT code, on a shifted 2×2×2 mesh, with the ions' part from the harmonic modes at Γ. One soft mode can dominate that part in a cell.", "known_error": "These weren't themselves checked against measurements. In 356 oxide cells both constants were a median 2% above those of a method in VASP, whose static constant erred by about 25% against measured oxides. That one was 1.6 to 1.8 times too high for five of nine films with much La or Zr, and only 0.4 to 0.6 of the four highest measured constants, those of Nb₂O₅, SrTa₂O₆, LaLuO₃ and a bismuth borate.", "electronic_dielectric_constant": 2.56, "static_dielectric_constant": 7.25, "mean_born_charges_e": {"B": 2.05, "O": -1.66, "Sr": 2.43}}, "notes_on_the_results": {"caution": ["In this cell, as last relaxed in r²SCAN+rVV10 by our DFT code, boron has only two neighbours within 2 Å at 1 of 28 sites. The learned potential's fast quench often leaves such atoms, which a real glass needn't have. In r²SCAN+rVV10, cells with them typically have a harmonic mode at 1,800 to 2,100 cm⁻¹, which cells without them lack."]}, "run_times": ["r²SCAN+rVV10 relaxation, perturbation theory with a field and Allen–Feldman sums in our DFT code (102 atoms): 666 s on 16 vCPUs (AMD EPYC)."]}